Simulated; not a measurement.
{"formula": "In2S3", "space_group": "Cmc2_1", "property": "refractive index and optical absorption", "method": {"name": "r²SCAN+rVV10 by independent particles, moved to HSE06's gap, without excitons, local fields, phonons or spin–orbit coupling", "program": "dft", "known_error": "In our tests on 54 crystals with direct gaps over 1.2 eV, it missed the refractive index measured below the gap by 3% on average, while Abbe numbers were about a quarter too high, and absorption near the edge was often only half the measured."}, "notes": ["Local fields would lower the index and the absorption most for light polarised perpendicular to its layers. In our tests on four layered semiconductors, that index less the one within the layers was 0.2 to 0.6 too high, so a large birefringence may be half the real one, and a small one many times too small or of the wrong sign.", "The onsets share the error of HSE06's gap. In our tests on 150 semiconductors to which it gave 1 to 4 eV, HSE06 missed the measured gap by 0.3 eV on average, and was up to about 1 eV too narrow in ionic ones.", "The remaining notes are on the crystal's structure and ground state.", "The gap in r²SCAN+rVV10 is typically 20 to 30% too narrow, by our tests."], "structure": {"cell": {"a": 3.947, "b": 18.92, "c": 6.377}, "sites": [["In", "4a", 0, 0.1125, 0], ["In", "4a", 0, 0.3326, 0.0503], ["S", "4a", 0, 0.1019, 0.3769], ["S", "4a", 0, 0.2262, 0.7887], ["S", "4a", 0, 0.4382, 0.3229]], "relaxed_in": "r²SCAN+rVV10", "starting_structure": "a calculated one from the Alexandria database"}, "values": {"refractive_index_at_long_wavelengths": 2.51, "electronic_permittivity": 6.29, "refractive_index_at_589_nm": 2.7, "refractive_index_at_589_nm_by_polarisation": {"along a": 2.68, "along b": 2.65, "along c": 2.76}, "birefringence_at_long_wavelengths": 0.128, "birefringence_at_589_nm": 0.104, "abbe_number": null, "onset_of_direct_absorption_at_1_per_μm_eV": 2.43, "onset_above_band_gap_eV": 0.21, "onset_of_direct_absorption_at_10_per_μm_eV": 3.62, "direct_absorption_at_589_nm_per_μm": 0, "efficiency_of_an_ideal_solar_cell_0.5_μm_thick_by_direct_absorption_percent": 12.4}, "measured": ["Measured on In2S3 (β, I41/amd): electronic permittivity 6.5 (300 K, n-type).", "Measured on In2S3 (I41/amd): electronic permittivity 6.5.", "Measured on In2S3 (γ, P-3m1): refractive index 2.84 (300 K, Sb-doped).", "Measured on In2S3 (γ, P-3m1): refractive index 3.06 (300 K, As-doped)."], "ground_state": {"method": "r²SCAN+rVV10", "program": "dft", "energy_above_hull_meV_per_atom": 20, "magnetic_order": "none"}, "notes_on_the_results": {"notes": ["Every transition is moved up by 0.52 eV, which makes the least direct gap 2.32 eV, as in HSE06. The band gap in HSE06 is 2.22 eV, and without phonons nothing is absorbed between the two.", "The transition across r²SCAN+rVV10's least direct gap, at Γ, is allowed: its Kane energy 2|p|²/m is 2.90 eV, as a mean over polarisations (0.00 along a, 8.5 along b and 0.16 along c). That is summed over the 2 transitions within about 0.03 eV of the lowest.", "Some polarisation reaches 1 per μm at 2.34 eV, and at 2.71 eV all of them do, a spread of 0.37 eV. By axis, it is first reached at 2.70 eV along a, 2.34 eV along b and 2.71 eV along c.", "Up to 9 eV, the mean ε₂, smoothed, has peaks of 8.4 at 5.2 eV and 9.6 at 6.5 eV.", "The mean index rises by 0.1848 from 656 to 486 nm, for an Abbe number of 9.2, which doesn't count, since the crystal absorbs at or near those wavelengths.", "Sunlight (AM1.5G) offers 10.3 mA/cm² above the band gap of 2.22 eV, of which a film 500 nm thick on a mirror, with no reflection at its front, absorbs 7.0 by direct transitions. With only the radiative loss of a perfect absorber with that gap, a film's efficiency would be 12.4%.", "The remaining notes are on the crystal's structure and ground state.", "The crystal lies 20 meV per atom above another structure of this formula, a measured one (COD 4000813) in space group I4_1/amd."]}, "run_times": {"this_property": ["HSE06 single point with band energies (10 atoms, 36 k-points, bands at 5 k-points): 25 s on 16 vCPUs (AMD EPYC).", "r²SCAN+rVV10 single point with independent-particle optics, 2 runs (10 atoms, 80 k-points): 24 s (1 k-point for the optics, 18 empty bands) and 3.3 min (45 empty bands) on 4 vCPUs (Intel Xeon).", "Together these used 22 vCPU-minutes."]}}